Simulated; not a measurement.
{"film": "amorphous In–Ga–Zn oxide (In:Ga:Zn = 2:1:1)", "defect": "an oxygen vacancy", "series": "Oxygen vacancies in amorphous In–Ga–Zn oxide (In:Ga:Zn = 2:1:1), from site to site", "method": "Plane-wave PAW DFT in our DFT code, at the one k-point (¼, ¼, ¼) and at the film's own fixed lattice. r²SCAN found the structures, with the middle of a smooth cutoff at 330 eV in the searches and then at 540 eV. HSE06, DD-PBE0 and HISS are single points at those structures, at 510 eV. DD-PBE0 has 1/ε∞ = 0.267 of exact exchange, by the film's calculated ε∞, and HISS is a double range-separated hybrid. An even number of electrons was relaxed without spin, and then tested for a lower magnetic state in r²SCAN, but in the hybrids only at saddles with a narrow gap. \"HSE06, relaxed\" is no single point, but has each structure converged again in HSE06. At each charge DFT relaxed starting structures about the site, and for a full shell that stayed there a learned potential proposed more. The lowest form at the site was taken, which needn't be the lowest in the cell. Where hops were searched, it then settled, step by step, into any lower minimum that it reaches with its electrons kept, either over less than 0.2 eV or, if that minimum is no hop away, by a way no higher than its lowest hop. Values are for the settled form unless they say otherwise. A vacancy lies at that O site of the perfect film which is left over when all O are matched to those by the least movement, so it can move while trapped electrons stay on some of the same metals. An ionised one often settles at another site, and its main level then includes that move. Annealing, which wasn't done, would let an ionised one find lower sites and the glass close up further about it, and so raise its levels. A formation energy has the Fermi level at the conduction edge, counts O from ½O₂ and H from ½H₂ at rest, and has Kumagai and Oba's correction for a charge's images. A level (q/q′) is the Fermi level at which those charges tie. Levels are counted from the same method's conduction edge in the perfect cell, with its atoms at rest, so a negative one is in the gap and a positive one in the band. That edge is at Γ, from a 2×2×2 mesh. Electrons that spread over more than a quarter of the atoms are the band's, and give no value. Atoms' shares and charges, lengths and harmonic wavenumbers are r²SCAN's. A free energy adds the ideal gas and three modes for each atom that comes or goes, and no other change in the film's vibrations or edges. To see whether the glass itself had relaxed, each full shell's form was undone, with any missing O put back in the best of up to 25 holes. A form one hop away wasn't, and may include such a gain. It's the end of one of the lowest few hops, and others may end lower. In, Ga and Zn count as bonded to O within 2.65, 2.35 and 2.5 Å, and to H within 2.45, 2.2 and 2.25. A bond to O is broken or made if it passes that by 0.15 Å on both sides. Coordinates are in Å from the O, the vacant site, the H or the middle of two H.", "film's_making": "The film is modelled by 8 cubic, periodic and stoichiometric cells of 171 atoms, with no surface and no hydrogen of their own. A learned potential cooled each from a melt, at 10 K/ps from 1,900 to 700 K, at no pressure. r²SCAN relaxed the cells to zero pressure, though a cube keeps a shear stress of about 1 GPa, and aged them: it put a vacancy (neutral, and +2) or a proton at each O, or a hydride beside each metal atom, relaxed, undid that and relaxed again, and kept any form that was over 0.04 eV lower with no O–O or metal–metal bond. A wider search can still find lower ones. A sputtered or ALD film isn't made so, and its structure may differ.", "known_errors": "At 34 sites r²SCAN's search was repeated with twice the effort and another seed. Of their 60 forms, 49 kept their energy within 0.05 eV. Seven came out lower, by up to 0.4 eV (about 30% of r²SCAN's gap), and four higher, by up to 0.75. Forms in five compositions were relaxed again in cells eight times as large, in r²SCAN at the lower cutoff and with no new search. Some bare vacancies then gave their electrons to the band, and fell by 0.4 to 1.5 eV (30% of r²SCAN's gap or more), so the small cell can hold forms that a film wouldn't. They were all three neutral ones whose filled level lay within 0.3 eV of the conduction edge, three of 13 from there to 0.7, and seven of nine at +1 within 0.6, but none of 13 deeper forms. With electrons kept at the defect, 39 levels moved by 0.05 eV (root mean square; 4% of that gap), and 81 formation energies by 0.06, but 20 others, in which more than five atoms move over 0.5 Å, by 0.18 (15%). At the same structures, 16 r²SCAN levels differed in VASP by 0.04 eV, and 40 formation energies by 0.07 (root mean squares; 3 and 5% of the gap). From each method's conduction edge, 29 levels lay on average 0.57 eV higher in r²SCAN than in the RPA with G₀W₀'s edge, and 0.40 higher in HSE06 (19 and 14% of G₀W₀'s gap). DD-PBE0's and HISS's differed from the RPA's by 2 and 5% of it (root mean squares), though their gaps are 17% wider. Where the ionised vacancy barely stays at its site, how far it settles depends on the search. ", "lab_check": "We found no measured thermodynamic level or formation energy of this defect in an amorphous film, so those and their trends with composition are unchecked. In crystalline ZnO, each method makes the vacancy deep, with no stable +1 charge, as is observed. Its filled level's depth there was 32% (1.0 eV) less than its absorption peak's energy in HSE06, which misses our bar of 0.8 eV, and 9 to 11% less in DD-PBE0 and HISS. With no bar set, 53 neutral vacancies' filled levels in amorphous InGaZnO₄ were compared with the mean optical depths of states in two sorts of transistor, which were put down to vacancies only by comparison with DFT. On average HSE06's were 17 and 31% too shallow, DD-PBE0's 36 and 13% too deep, and HISS's within 15%. HSE06's gap of amorphous InGaZnO₄ is 21% under measured ones, and DD-PBE0's and HISS's are 8 to 9% over.", "cell": {"atoms": "In36 Ga18 Zn18 O99", "side_Å": 13.11, "film's_density_g/cm³": 6.1}, "site": "cell 7, site 160 (Ga2Zn), an O that was chosen at random, apart from its cell's others", "that_O_in_the_perfect_film": {"its_metals_(and_how_many_O_each_has)": "Ga at 1.83 Å (4 O), Ga at 1.84 Å (4 O), Zn at 2.03 Å (5 O)", "Bader_charge_e": -1.31, "electron's_potential_energy_over_the_mean_at_O_eV": 0.05, "atoms_within_3.5_Å_xyz": "O 0.00 0.00 0.00; Ga -0.70 1.48 0.81; Ga 1.69 -0.73 0.15; Zn -0.83 -1.52 1.07; Ga -1.65 -0.91 -1.75; O 0.90 -2.44 -0.08; O -1.96 0.56 1.87; O -1.39 0.79 -2.27; O -2.19 -1.70 -0.20; O 1.39 2.04 -1.46; O 2.35 -0.17 1.77; O 0.83 2.57 1.22; O -1.72 2.72 -0.05; O -0.09 -1.68 2.76; O -0.31 -1.71 -2.76; O 3.15 -0.39 -0.92"}, "cell's_gap_eV": {"r²SCAN": 1.35, "HSE06": 2.47, "DD-PBE0": 3.33, "HISS": 3.39, "HSE06, relaxed": 2.51}, "calculated_static_permittivity_in_the_correction": 13.8, "charges": [{"charge": "+2", "starting_structures": "29, of which 3 went to another place or bonding", "film's_change": {"furthest_move": "O by 1.15 Å", "move_over_0.5_Å": "6 O, 2 Ga and 1 Zn", "bonds_broken": "2 In–O and 1 Zn–O", "bonds_made": "1 In–O, 2 Ga–O and 1 Zn–O"}, "atoms_within_3.5_Å_xyz": "O 0.58 -1.43 -0.53; Ga 1.78 -0.11 -0.21; Zn -0.78 -1.42 0.95; O -1.22 0.88 -1.85; O 1.49 1.58 -1.27; O -1.94 0.36 1.84; Ga -1.74 -0.87 -1.89; O -2.19 -1.58 -0.25; Ga -1.02 1.93 1.62; O 2.28 0.03 1.55; O 0.75 2.49 1.33; O -0.02 -1.57 2.65; Ga 1.21 3.18 -0.33", "formation_energy_eV": {"r²SCAN": 2.57, "HSE06": 2.83, "DD-PBE0": 3.62, "HISS": 4.0, "HSE06, relaxed": 2.89}, "of_which_the_images'_correction_in_r²SCAN_eV": 0.33, "a_lower_form_one_hop_away": {"hop": "the vacancy moves", "barrier_in_r²SCAN_eV": 0.52, "formation_energy_eV": {"r²SCAN": 2.55, "HSE06": 2.83, "DD-PBE0": 3.6, "HISS": 3.97, "HSE06, relaxed": 2.87}}}, {"charge": "+1", "starting_structures": "3, of which 3 gave electrons to the conduction band", "no_form": "r²SCAN found none here, and the hybrids weren't tried."}, {"charge": "0", "starting_structures": "34, of which 9 gave electrons to the conduction band", "trapped_electrons": {"of_the_highest_filled_level": "Ga with 3 O has 18% (and gains 0.58 e), Ga with 3 O has 17% (and gains 0.56 e)", "closest_of_those_metals": "Ga–Ga at 2.63 Å, against 3.32 in the perfect film"}, "film's_change": {"furthest_move": "O by 0.48 Å"}, "atoms_within_3.5_Å_xyz": "Ga -0.53 1.26 0.42; Ga 1.45 -0.45 0.14; Zn -0.89 -1.51 1.07; O -1.27 0.79 -1.83; O 0.76 -2.27 -0.11; O -1.85 0.40 1.66; Ga -1.76 -0.96 -1.89; O -2.14 -1.77 -0.30; O 1.37 2.05 -1.46; O 2.40 -0.13 1.70; O 0.87 2.57 1.17; O 0.00 -1.59 2.71; O -1.67 2.70 -0.01; O 3.03 -0.32 -0.93; O -0.37 -1.68 -2.86", "trapped_electrons'_Kohn–Sham_level_eV": {"r²SCAN": -0.65, "HSE06": -1.26, "DD-PBE0": -2.05, "HISS": -1.82, "HSE06, relaxed": -1.37}, "formation_energy_eV": {"r²SCAN": 3.74, "HSE06": 3.61, "DD-PBE0": 3.67, "HISS": 4.15, "HSE06, relaxed": 3.62}}], "level_(+2/0)_from_the_conduction_edge_eV": {"r²SCAN": 0.59, "HSE06": 0.39, "DD-PBE0": 0.03, "HISS": 0.08, "HSE06, relaxed": 0.37}, "that_level_with_the_lower_forms_one_hop_away_eV": {"r²SCAN": 0.6, "HSE06": 0.39, "DD-PBE0": 0.04, "HISS": 0.09, "HSE06, relaxed": 0.37}, "stable_charge_at_the_conduction_edge,_before_any_hop": {"r²SCAN": "+2", "HSE06": "+2", "DD-PBE0": "+2", "HISS": "+2", "HSE06, relaxed": "+2"}, "those_methods_agree_on_it": true, "note_on_the_runs": "A run of rough relaxations has up to four, with the time of all and the steps of the longest.", "run_times": ["rough r²SCAN relaxations of a search, in our DFT code, 29 runs (170 to 171 atoms): 74 to 759 s each on 8 vCPUs (AMD EPYC, Intel Xeon).", "relaxations with a learned potential, and not DFT, 2 runs (170 atoms): 5 to 7 s each on one shared H100.", "r²SCAN relaxation and single point, in our DFT code, 2 runs (170 atoms): 215 to 263 s each on 8 vCPUs (AMD EPYC).", "single points in HSE06, DD-PBE0, HISS, with the search for lower states, in our DFT code, 3 runs (170 to 171 atoms): 38 to 39 s each on one H200.", "HSE06 relaxation and single point, in our DFT code, 3 runs (170 to 171 atoms): 22 to 31 s each on one H200.", "the molecule O₂ in each method, in our DFT code (2 atoms): 291 s on 8 vCPUs (AMD EPYC).", "r²SCAN force constants by finite differences, in our DFT code (171 atoms): 225 s on 8 vCPUs (AMD EPYC).", "r²SCAN relaxation and single point, in our DFT code (171 atoms): 12 s on one H200.", "single points in r²SCAN, HSE06, DD-PBE0, HISS, with the search for lower states, in our DFT code (171 atoms): 121 s on one H200.", "single points in HSE06, with the search for lower states, in our DFT code (171 atoms): 41 s on one H200."]}